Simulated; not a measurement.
{"step": "CHCHCHC* + O* → CCHCHC* + OH*", "face": "Rh(211)", "about": "Part of a network of reactions for the thermal atomic layer deposition of Rh on itself. The slab was cut from the crystal at rev-vdW-DF2's lattice (a = 3.811 Å), and is 8.4 Å thick, with its lowest 50% of atoms held. It has (111) terraces three atoms wide, between (100) steps. In rev-vdW-DF2's tests of this slab with Cl, CO and an adatom, a finer k-mesh than the energies' moved an energy of adsorption by up to 0.02 eV (1.3%), a wider cell (where the site was the same) by 0.006 eV (0.4%), and more held layers by 0.03 eV (1.7%), where the percentages are of those energies' mean size. The clean slab has no moment in rev-vdW-DF2, but r²SCAN+rVV10 has a magnetic state that is 2 meV an atom lower, which isn't used.", "method": "Plane-wave PAW DFT in our DFT code. rev-vdW-DF2 made the structures and vibrations, from starts that learned potentials proposed, and r²SCAN+rVV10, optB88-vdW and RPBE are single points on those structures. optB88-vdW is close kin to rev-vdW-DF2, so their agreement shows little, and RPBE has no dispersion, so it binds large fragments too weakly. A star marks what is adsorbed. Each fragment is alone in its cell on a clean face, where a film that grows is crowded and rough. Energies are electronic, with no zero-point energy unless they say so. The slab is Rh72, with its lowest 36 atoms held, in a cell of 1.07 nm² by 25 Å, with a dipole correction. Its k-mesh is 2×2 shifted for structures and 3×3 for energies, which are extrapolated from a Gaussian smearing of 0.2 eV. Each energy had a search for lower electronic states. rev-vdW-DF2's also tested for a magnet, and the other methods have spin only where it found one. Wavenumbers are with the slab held still, so by the reduced mass the stretch of a bond to one of its atoms is too low, by up to about half where that atom is much the lighter. Reactants and products are each at their lowest found, and apart, from runs that aren't among those timed here. Atoms count as bonded within 1.22 times the sum of their covalent radii plus 0.1 Å, and hollows of different stacking aren't told apart.", "search": "The learned potential PET-MAD began 18 scans and 40 guesses with the bonds half made, and refined the lowest, which it also tried at 24 other places. Another learned potential climbed from 32 copies of the lowest tops. DFT tried 3 of the lowest paths, and a lower one may exist. Moves between sites and conformers are taken to be faster than the step. One calculator jumped between all these structures, which is the likely cause of any warning on its trajectory's energy.", "known_errors": ["Against 15 barriers of small molecules on Ru, Rh, Ir and NiAl, derived from measurements (three are those of functionals that match molecular beams, one of them RPBE), the mean absolute error was 0.41 eV (46% of the mean size) in rev-vdW-DF2, 0.50 (55%) in r²SCAN+rVV10, 0.35 (39%) in optB88-vdW and 0.16 (18%) in RPBE. On average rev-vdW-DF2 put the 7 from the gas 0.56 eV (77%) too low, the 5 splittings on the surface 0.29 eV (31%) too low and the 3 recombinations 0.28 eV (22%) too high. In rev-vdW-DF2, 29 differences between them of over 0.2 eV (0.87 on average) were 58% off, and 86% had the right sign. So rev-vdW-DF2 missed our pass mark (0.2 eV and 25%, with differences under 50% off and 85% right in sign). RPBE met it. Trends between faces are barely tested. No measured case had a halogen, a precursor or a large ligand, or was on Mo or a silicide.", "A random 162 steps were searched again on PET-MAD alone, about three times as hard and from another seed. In rev-vdW-DF2 its top was over 0.1 eV lower (about 14% of a typical barrier) in 24, and that much higher in 11. Only 10 of the lower ones were converged saddles that lead to the products, and those were at most 0.5 eV lower.", "As a test of the program alone, VASP made r²SCAN+rVV10 single points on the same structures for 1099 steps of smaller fragments without spin. Its barriers differed from our DFT code's by a mean 0.004 eV (0.6% of their mean size), and by at most 0.03."], "outcome": "The top is a saddle that was converged on DFT's forces, with a negative curvature along its mode. DFT relaxations from its two sides gave the structures before and after it. Those could stop at 0.05 eV/Å, so either may be a shelf and no true minimum.", "top_above_the_reactants_eV": {"rev-vdW-DF2": 1.12, "r²SCAN+rVV10": 1.15, "optB88-vdW": 1.22, "RPBE": 1.33, "range": "0.21 eV, 17% of their mean size (0.10 eV without RPBE)"}, "reaction_energy_eV": {"rev-vdW-DF2": -0.22, "r²SCAN+rVV10": -0.34, "optB88-vdW": -0.12, "RPBE": -0.14, "range": "0.22 eV, 107% of their mean size (0.22 eV without RPBE)", "signs": "agree"}, "rates": {"about": "By transition-state theory, at kT/h over the highest in free energy of the top and the two sides, with no tunnelling, diffusion or count of equivalent paths. Where two fragments meet, a constant is per site, and is to be multiplied by both coverages. The adsorbate's atoms vibrate harmonically on a rigid slab, with imaginary modes and those under 50 cm⁻¹ raised to that, which understates the entropy of what is loosely bound.", "°C": [200, 300, 400], "forward": {"rev-vdW-DF2_zero_point_change_to_the_top_eV": -0.14, "rev-vdW-DF2_prefactor_over_the_top_at_300_°C_per_s": "6.3e+12", "log10_rate_constant_per_s": {"rev-vdW-DF2": [2.4, 4.2, 5.6], "r²SCAN+rVV10": [2.0, 4.0, 5.3], "optB88-vdW": [1.3, 3.3, 4.8], "RPBE": [0.1, 2.4, 4.0], "range": [2.3, 1.8, 1.6], "range_without_RPBE": [1.1, 0.9, 0.8]}}, "backward": {"rev-vdW-DF2_zero_point_change_to_the_top_eV": -0.14, "rev-vdW-DF2_prefactor_over_the_top_at_300_°C_per_s": "4.1e+12", "log10_rate_constant_per_s": {"rev-vdW-DF2": [-0.2, 2.1, 3.7], "r²SCAN+rVV10": [-1.9, 0.7, 2.5], "optB88-vdW": [-0.2, 2.0, 3.6], "RPBE": [-1.6, 0.9, 2.7], "range": [1.7, 1.4, 1.2], "range_without_RPBE": [1.7, 1.4, 1.2]}}}, "in_rev-vdW-DF2": {"apart": {"CHCHCHC*": "C to 3 Rh; C to 1 Rh (×2); C to 2 Rh", "O*": "O to 2 Rh", "CCHCHC*": "C to 3 Rh (×2); C to 1 Rh (×2)", "OH*": "O to 2 Rh"}, "along_the_path": {"before": {"eV_against_the_top_on_the_structures_mesh": -0.67, "parting_C6–H7_Å": 1.1, "forming_H7–O8_Å": 2.49, "bonded": "C to 4 Rh; C to 1 Rh (×2); C to 2 Rh; O to 2 Rh"}, "top": {"eV_against_the_top_on_the_structures_mesh": 0.0, "parting_C6–H7_Å": 1.36, "forming_H7–O8_Å": 1.25, "bonded": "C to 4 Rh; C to 1 Rh (×2); C to 2 Rh; O to 2 Rh"}, "after": {"eV_against_the_top_on_the_structures_mesh": -0.93, "parting_C6–H7_Å": 3.07, "forming_H7–O8_Å": 0.98, "bonded": "C to 4 Rh; C to 1 Rh; C to 3 Rh; O to 2 Rh"}}, "at_the_top": {"bonds_to_the_slab_Å": {"C1–Rh(s)": [2.04, 2.05, 2.18, 2.22], "C2–Rh(s)": [2.33], "C4–Rh(s)": [2.2], "C6–Rh(s)": [1.93, 2.1], "O8–Rh(s)": [1.94, 2.03]}, "own_bonds_Å": {"C1–C2": 1.46, "C2–H3": 1.09, "C2–C4": 1.42, "C4–H5": 1.09, "C4–C6": 1.45, "C6–H7": 1.36, "H7–O8": 1.25}, "bader_charge_e": -1.14, "bader_charges_e": {"C1": -0.37, "C2": -0.06, "H3": 0.07, "C4": -0.08, "H5": 0.07, "C6": -0.35, "H7": 0.4, "O8": -0.82}, "work_function_eV": {"clean": 5.15, "with_it": 4.97}, "d_band_centre_of_the_bonded_atoms_when_clean_eV": -1.75, "largest_move_of_a_slab_atom_Å": 0.25, "wavenumbers_cm-1": "1442i 188 242 288 299 334 362 378 447 499 539 650 754 783 867 1009 1036 1094 1110 1184 1300 1314 3042 3058", "structure_Å": "C1 0.00 0.00 0.18; C2 0.79 0.79 1.11; H3 1.52 0.31 1.76; C4 0.38 2.14 1.31; H5 0.72 2.72 2.17; C6 -0.76 2.55 0.52; H7 -1.93 2.07 1.02; O8 -2.82 1.22 1.27; Rh(s) 1.27 -0.30 -1.41; Rh(s) -0.83 1.42 -1.25; Rh(s) -2.20 -0.34 0.14; Rh(s) -0.17 -2.02 0.00; Rh(s) 1.65 2.26 -0.48; Rh(s) -0.54 4.08 -0.63; Rh(s) -4.33 1.41 0.08"}}, "run_times": ["a search for a fragment's poses with the learned potential PET-MAD (79 atoms): 488 s on 16 vCPUs (AMD EPYC).", "a search for a step's saddles with the learned potential PET-MAD (80 atoms): 1,674 s on 16 vCPUs (AMD EPYC).", "rev-vdW-DF2 search for a saddle and its ends in our DFT code, with the learned potential PET-MAD choosing the steps, 2 runs (80 atoms): 539 to 814 s each on 16 vCPUs (AMD EPYC, Intel Xeon).", "rev-vdW-DF2 relaxation of a slab in our DFT code (72 atoms): 34 s on 16 vCPUs (AMD EPYC).", "rev-vdW-DF2 single point on a slab in our DFT code, with a search for lower electronic states, 3 runs (72 to 80 atoms): 25 to 447 s each on 16 vCPUs (AMD EPYC).", "r²SCAN+rVV10 single point on a slab in our DFT code, with a search for lower electronic states, 2 runs (72 to 80 atoms): 122 to 570 s each on 16 vCPUs (AMD EPYC, Intel Xeon).", "optB88-vdW single point on a slab in our DFT code, with a search for lower electronic states, 2 runs (72 to 80 atoms): 38 to 69 s each on 16 vCPUs (AMD EPYC).", "RPBE single point on a slab in our DFT code, with a search for lower electronic states, 2 runs (72 to 80 atoms): 29 to 39 s each on 16 vCPUs (AMD EPYC).", "searches for saddles and their ends with a learned potential, and not DFT (80 atoms): 23 s on one shared H100.", "rev-vdW-DF2 force constants of an adsorbate by finite differences in our DFT code, 2 runs (80 atoms): 386 to 435 s each on 16 vCPUs (AMD EPYC)."]}